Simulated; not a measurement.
{"formula": "NiAsO4", "space_group": "I4_1md", "property": "lattice thermal conductivity", "of": {"temperature_K": 300}, "method": {"name": "the phonons' Boltzmann equation with three-phonon, four-phonon and isotope scattering but none by spins, and wave-like tunnelling between branches, on forces from r²SCAN+U", "program": "The DFT code, phono3py 4.13 and FourPhonon 1.3, with our own scripts for the force constants", "known_error": "In our test of r²SCAN near 300 K on 44 crystals that are bonded in three dimensions, it lay typically 13% above single crystals' measured values and 50% above polycrystals', and one in ten was off by a factor of 2. None of those was a metal or a magnet, or held hydrogen."}, "notes": ["The conductivity is a mean over directions, for the perfect lattice as it is at 0 K, whether or not that survives to this temperature.", "The force constants were fitted to the forces in 118 randomly displaced supercells, with Born charges found by perturbation theory with PBEsol+U, on the crystal as relaxed in that, with a U of 6.2 eV on Ni.", "The forces are those of the ferromagnetic state that was calculated, at 0 K. Heat that the spins carry is left out, and so is their scattering of phonons. That scattering would lower the lattice's part, above all where the spins are disordered. In our test at 300 K, MnF₂, MnO and MnTe, and NiO and Fe₂O₃ with a U, came out at 0.7 to 1.4 times their measured conductivities, but Cr₂O₃ at 3.4 times.", "The strongest bonds set the cubic forces' share, which says little of a loosely held atom.", "The carriers' medians are weighted by the heat that each mode carries, and that of the free path needn't be the product of the other two. These medians follow whichever modes still carry the heat, so more scattering can raise them.", "The carriers' speed along a direction is only its part that way, and the figures that name no direction are of the mean.", "Branches are counted from the lowest at each wavevector.", "The phonons' mesh has 686 wavevectors, and a listed mode's share of the heat is that of all its equivalent wavevectors together. The modes nearest Γ also stand for the longer waves that the mesh misses, so their shares, and those of the lowest frequencies, depend on the mesh.", "Tunnelling between branches is in the conductivity, and is left out of the shares of the heat and of the medians.", "The crystal is taken as perfectly ordered, and any mixing of its elements on one kind of site, as in a solid solution, would usually lower the conductivity, and greatly if their masses differ widely.", "An element's sites are numbered in the order in which the structure lists them.", "The heat capacity and the diffusivity too are the vibrations' alone.", "Wavevectors q are in the reciprocal axes of the conventional cell.", "The remaining notes are on the crystal's structure and ground state.", "In our tests on oxides, the gap in r²SCAN with a U missed measured ones by 0.5 eV on average, and was about as often too wide as too narrow.", "r²SCAN+U can choose the wrong magnetic order, or give one to a crystal that really has none."], "values": {"conductivity_W_per_m_K": 16, "conductivity_by_axis_W_per_m_K": {"a": 12, "b": 12, "c": 24}, "isotopically_pure_conductivity_W_per_m_K": 16, "conductivity_in_100_nm_grains_W_per_m_K": 10, "conductivity_by_axis_within_one_100_nm_grain_W_per_m_K": {"a": 7.7, "b": 7.7, "c": 15}, "frequency_below_which_heat_is_carried_in_100_nm_grains_cm-1": {"50%": 153, "90%": 363}, "percent_of_heat_by_the_lowest_three_branches_in_100_nm_grains": 57, "lattice_thermal_diffusivity_mm2_per_s": 5.1, "isochoric_heat_capacity_MJ_per_m3_K": 3.12, "heat_carriers": {"median_free_path_nm": 32, "median_speed_km_per_s": 4.2, "median_lifetime_ps": 6.9, "percent_of_heat_capacity_that_carries_half_the_heat": 1.2}, "heat_carriers_along_the_best_direction": {"median_speed_km_per_s": 4.0, "median_lifetime_ps": 7.7, "percent_of_heat_capacity_that_carries_half_the_heat": 0.49}, "heat_carriers_along_the_worst_direction": {"median_speed_km_per_s": 2.9, "median_lifetime_ps": 6.1, "percent_of_heat_capacity_that_carries_half_the_heat": 0.67}, "frequency_below_which_heat_is_carried_cm-1": {"50%": 105, "90%": 299}, "percent_of_heat_by_frequency_cm-1": {"0 to 50": 18, "50 to 100": 28, "100 to 150": 18, "150 to 200": 11, "200 to 250": 9, "250 to 300": 5, "300 to 350": 2, "350 to 400": 4, "over 400": 3}, "percent_of_heat_by_branch": {"1": 26, "2": 18, "3": 26, "4": 3, "5": 4, "6": 3, "7 to 36": 19}, "modes_that_carry_the_most_heat": [{"branch": 3, "at": "q = (0, 0, 1/7)", "equivalent_wavevectors": 2, "frequency_cm-1": 76, "speed_km_per_s": 8.9, "lifetime_ps": 56, "percent_of_heat": 6.2}, {"branch": 3, "at": "q = (1/7, 0, 1/7)", "equivalent_wavevectors": 8, "frequency_cm-1": 94, "speed_km_per_s": 8.2, "lifetime_ps": 15, "percent_of_heat": 4.5}, {"branch": 2, "at": "q = (1/7, 0, 0)", "equivalent_wavevectors": 4, "frequency_cm-1": 34, "speed_km_per_s": 4.5, "lifetime_ps": 89, "percent_of_heat": 4.3}, {"branch": 1, "at": "q = (1/7, 0, 1/7)", "equivalent_wavevectors": 8, "frequency_cm-1": 43, "speed_km_per_s": 4.2, "lifetime_ps": 46, "percent_of_heat": 3.8}, {"branch": 1, "at": "q = (1/7, 0, 0)", "equivalent_wavevectors": 4, "frequency_cm-1": 20, "speed_km_per_s": 2.7, "lifetime_ps": 160, "percent_of_heat": 2.9}, {"branch": 3, "at": "q = (1/7, 1/7, 1/7)", "equivalent_wavevectors": 8, "frequency_cm-1": 104, "speed_km_per_s": 7.8, "lifetime_ps": 11, "percent_of_heat": 2.8}, {"branch": 1, "at": "q = (1/7, 1/7, 0)", "equivalent_wavevectors": 4, "frequency_cm-1": 48, "speed_km_per_s": 4.4, "lifetime_ps": 46, "percent_of_heat": 1.9}, {"branch": 2, "at": "q = (0, 0, 1/7)", "equivalent_wavevectors": 2, "frequency_cm-1": 38, "speed_km_per_s": 4.5, "lifetime_ps": 65, "percent_of_heat": 1.9}], "heat_capacity_weighted_anharmonic_linewidth_percent_of_frequency": 1.2, "cubic_forces_at_classical_thermal_displacements_percent_of_harmonic": 12, "four_phonon_percent_of_heat_carrying_phonons_scattering": 6, "tunnelling_percent_of_conductivity": 3}, "structure": {"cell": {"a": 6.273, "c": 5.7}, "sites": [["Ni", "4a", 0, 0, 0], ["As", "4a", 0, 0, 0.4881], ["O", "8b", 0, 0.188, 0.254], ["O", "8b", 0, 0.1901, 0.732]], "relaxed_in": "r²SCAN+U (U = 2.4 eV on Ni)", "starting_structure": "a calculated one from the Alexandria database"}, "ground_state": {"method": "r²SCAN+U", "program": "dft", "energy_above_hull_meV_per_atom": 104, "magnetic_order": "ferromagnetic"}, "notes_on_the_results": {"notes": ["The conductivity would be 6% higher without four-phonon scattering, and unchanged in the relaxation-time approximation.", "Our own correction for the longest sound waves, which phono3py's mesh samples poorly, gives 13% of the conductivity.", "The grains' walls are taken to scatter every phonon. The conductivity in grains includes 0.50 W/(m K) of tunnelling, which was calculated again with the walls' scattering added to the modes' widths. The values by axis within one grain include tunnelling.", "Tunnelling isn't calculated again for the mean values without four-phonon scattering and with one isotope of each element, but is held at 0.49 W/(m K).", "By the fitted force constants, the lowest optical mode at Γ is 138 cm⁻¹, moving the atoms mostly perpendicular to c, with 100% of its kinetic energy on O (51% on O2 and 49% on O1); and the lowest mode of the waves that double the cell, at the zone-boundary point q = (0, 0, 1), is 122 cm⁻¹, moving the atoms mostly perpendicular to c, with 68% of its kinetic energy on As, 18% on Ni and 14% on O (10% on O1). A mode can be low because its atoms are heavy, so these shares needn't show which atom is held most loosely.", "A separate calculation of its harmonic spectrum, by frozen waves, found no imaginary mode at its own wavevectors."]}, "run_times": {"this_property": ["Drawing of randomly displaced supercells: 2 s on 4 vCPUs (AMD EPYC).", "r²SCAN+U single point, 122 runs (spin-polarised): from 28 s (48 atoms, 3×3×3 k-mesh) to 2.3 min (60 atoms, 96 k-points) on 16 vCPUs, summing to 1.9 h.", "PBEsol+U single point, 6 runs (12 atoms, spin-polarised): from 5 s (45 k-points, light settings) to 19 s (360 k-points) on 4 vCPUs (AMD EPYC), summing to 69 s.", "PBEsol+U search for the lowest filling of the orbitals, 2 runs (12 atoms, 3×3×3 k-mesh, spin-polarised, light settings): 6 to 7 s each on 4 vCPUs (AMD EPYC).", "PBEsol+U relaxation (12 atoms, 192 k-points, spin-polarised, 5 steps): 27 s on 4 vCPUs (AMD EPYC).", "PBEsol+U single point with band energies (12 atoms, 7×7×7 k-mesh, bands at 107 k-points, spin-polarised): 15 s on 16 vCPUs (AMD EPYC).", "PBEsol+U single point with band energies, 2 runs (12 atoms, 7×7×7 k-mesh, spin-polarised): 21 s (bands at 17 k-points) and 23 s (bands at 24 k-points) on 4 vCPUs (AMD EPYC).", "PBEsol+U DFPT permittivity and Born charges with their ground state (12 atoms, 7×7×7 k-mesh, further k-points of its own for the field's response, spin-polarised): 41 s on 16 vCPUs (AMD EPYC).", "phono3py and FourPhonon, phonon Boltzmann transport with three-phonon scattering and randomly sampled four-phonon processes, after a fit of force constants to given forces (12 atoms, 686 three-phonon q-points): 3.9 min on 16 vCPUs (AMD EPYC).", "Together these used 32 vCPU-hours."]}}